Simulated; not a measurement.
{"formula": "Sr3Pt2Sn3", "space_group": "Cmcm", "property": "orbital make-up of the electronic states", "method": {"name": "r²SCAN, with Löwdin's projections of the states", "program": "our DFT code", "known_error": "In our tests on 61 crystals, our DFT code and VASP agreed within 0.05 eV on a centre and 1 point on a share nine times in ten, but another choice of orbitals often changes a share by 10 to 60% of itself, and typically moves a centre by 0.1 eV, or by 0.3 for an early metal's d and 0.7 for a metal's p."}, "notes": ["Our DFT code projects the states on free atoms' orbitals, made orthogonal by Löwdin's method, and our own script averages over energy, so counts and shares are approximate.", "A shell's centre is the mean energy of the middle 80% of its filled states, over all its element's atoms, and its marks are the means around their 10% and 90% points. Its count includes its share of the bonds, so a formally empty shell has one too.", "Energies are from the Fermi level, and states are counted down to −12 eV, or −17 for Sn 5s and Sn 5p. A shell may have gaps between its marks, so its centre is a mean and needn't be a level. Weight in a distant band can pull a mark far out, and the centre too.", "Densities of states are of both spins, and are converged to about 5%, except beside narrow peaks and in dips. Those at the Fermi level are averaged over about 0.1 eV, so beside a steep edge they take in its tail.", "The rest of the states lies in shells that aren't named, such as most elements' outer s, or in no orbital, as between the atoms. Most metals' empty p shells aren't projected on, so their neighbours' counts and shares take in part of that weight.", "The empty d shell of Sr is projected on for the shares, and not for the counts.", "The d shell of Sr is wide enough to take in part of the neighbours' states, so its weight at the Fermi level can be too high.", "These states are calculated without spin–orbit coupling, which would split Pt 5d and Sn 5p."], "structure": {"cell": {"a": 4.695, "b": 11.563, "c": 16.105}, "sites": [["Sr", "4c", 0, 0.1389, 0.25], ["Sr", "8f", 0, 0.4274, 0.1106], ["Pt", "8f", 0, 0.287, 0.6044], ["Sn", "4c", 0, 0.8382, 0.25], ["Sn", "8f", 0, 0.1452, 0.0361]], "relaxed_in": "r²SCAN", "starting_structure": "a calculated one from the Alexandria database"}, "values": {"filled_shells": {"Pt 5d": {"electrons_per_atom": 9.2, "centre_eV": -3.13, "lower_mark_eV": -4.2, "upper_mark_eV": -1.9}, "Sn 5s": {"electrons_per_atom": 1.6, "centre_eV": -7.24, "lower_mark_eV": -8.9, "upper_mark_eV": -2.6}, "Sn 5p": {"electrons_per_atom": 3.3, "centre_eV": -2.22, "lower_mark_eV": -4.6, "upper_mark_eV": -0.3}}, "states_at_the_fermi_level_per_eV_per_atom": 0.62, "mean_states_per_eV_per_atom_in_ranges_from_the_fermi_level": {"−1.5 to 0 eV": 0.58, "−0.3 to 0 eV": 0.69, "0 to 0.3 eV": 0.52, "0 to 1.5 eV": 0.38}, "shares_at_the_fermi_level_percent": {"Sn 5p": 44, "Sr 4d": 30, "Pt 5d": 14, "Sn 5s": 3, "the rest": 9}, "states_at_the_fermi_level_per_eV_per_atom_of_its_element": {"Sr 4d": 0.49, "Pt 5d": 0.35, "Sn 5s": 0.043, "Sn 5p": 0.73}}, "ground_state": {"method": "r²SCAN", "program": "our DFT code", "energy_above_hull_meV_per_atom": 25, "magnetic_order": "none"}, "notes_on_the_results": {"notes": ["Within 1.5 eV of the Fermi level the density of states, per eV and atom and averaged over about 0.1 eV, is highest (0.87) at −0.80 eV. It stays above half of that from −1.23 to −0.43 eV. Within 1.5 eV of the Fermi level it is lowest (0.26) at +0.90 eV."]}, "run_times": {"this_property": ["Our DFT code, r²SCAN single point with density of states, 2 runs (16 atoms, 192 k-points, 900-point k-mesh for the density of states): 68 to 72 s each on 16 vCPUs (AMD EPYC).", "Of these, the runs added for the analysis of the shells (methods run: r²SCAN) used 19 vCPU-minutes.", "Of these, the runs added for the analysis of the Fermi level (methods run: r²SCAN) used 18 vCPU-minutes.", "A calculation may also rest on runs that weren't added for it."]}}